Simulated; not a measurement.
{"formula": "Ra6PuO8", "space_group": "Fm-3m", "property": "orbital make-up of the electronic states", "method": {"name": "r²SCAN+U (U = 1 eV on Pu), with Löwdin's projections of the states", "program": "dft", "known_error": "We haven't tested it with a U on an f shell, and without a U another choice of orbitals often changes a share by 10 to 60% of itself, and typically moves a centre by 0.1 eV, or by 0.3 for an early metal's d and 0.7 for a metal's p."}, "notes": ["The DFT code projects the states on free atoms' orbitals, made orthogonal by Löwdin's method, and our own script averages over energy, so counts and shares are approximate.", "A shell's centre is the mean energy of the middle 80% of its filled states, over all its element's atoms, and its marks are the means around their 10% and 90% points. Its count includes its share of the bonds, so a formally empty shell has one too.", "What a shell has below the lowest energy that is counted, as in the 2s bands of N, O and F, is left out, so its count can be short.", "Energies are from the valence-band top, and states are counted down to −12 eV. A shell may have gaps between its marks, so its centre is a mean and needn't be a level. Weight in a distant band can pull a mark far out, and the centre too.", "The U lowers the filled states of the shell that it acts on and raises the empty ones, so these figures depend on its size.", "In reality the 5f states of Pu are much changed by spin–orbit coupling and by correlation, which are left out, so their figures are only a rough guide.", "The shares of the highest filled and the lowest empty state are means over any states that are degenerate with them. Those within 0.3 eV can differ, since a flatter band nearby can outweigh that state.", "The rest of the states lies in shells that aren't named, such as most elements' outer s, or in no orbital, as between the atoms. At the lowest empty state it is so large that the named shells are a poor description. Most metals' empty p shells aren't projected on, so their neighbours' counts and shares take in part of that weight.", "The empty d shell of Ra is projected on for the shares, and not for the counts.", "The d shells of Ra and Pu are wide enough to take in part of the neighbours' states, so their weight in the filled states can be too high.", "The remaining notes are on the crystal's structure and ground state.", "Nearly all the compounds of Ra from which the hull is built are copies of like elements' compounds, so a missing competing phase is likelier than usual.", "With spin–orbit coupling a gap in r²SCAN+U is usually too narrow, so it needn't be nearer the real one than the gap without.", "r²SCAN+U can choose the wrong magnetic order, or give one to a crystal that really has none."], "caution": "The crystal's structure or ground state is in some doubt; see the notes after the results.", "values": {"filled_shells": {"Pu 6d": {"electrons_per_atom": 1.6, "centre_eV": -2.76, "lower_mark_eV": -7.1, "upper_mark_eV": -1.8}, "Pu 5f": {"electrons_per_atom": 4.8, "centre_eV": -1.18, "lower_mark_eV": -2.5, "upper_mark_eV": -0.1}, "O 2p": {"electrons_per_atom": 5.3, "centre_eV": -2.02, "lower_mark_eV": -2.9, "upper_mark_eV": -1.2}}, "shares_within_0.3_eV_of_the_valence_band_top_percent": {"Pu 5f": 62, "O 2p": 31, "Ra 6d": 3, "the rest": 3}, "shares_within_0.3_eV_of_the_conduction_band_bottom_percent": {"Pu 5f": 62, "Ra 6d": 18, "O 2p": 6, "the rest": 14}, "shares_of_the_highest_filled_state_percent": {"Pu 5f": 67, "O 2p": 30, "the rest": 3}, "shares_of_the_lowest_empty_state_percent": {"Ra 6d": 27, "O 2p": 12, "the rest": 61}, "other_spins_edge_below_the_valence_band_top_eV": 0.86, "other_spins_edge_above_the_conduction_band_bottom_eV": 0.04, "top_and_bottom_have_opposite_spins": false}, "structure": {"cell": {"a": 11.212}, "sites": [["Ra", "24d", 0, 0.25, 0.25], ["Pu", "4a", 0, 0, 0], ["O", "8c", 0.25, 0.25, 0.25], ["O", "24e", 0.2035, 0, 0]], "relaxed_in": "r²SCAN+U (U = 1 eV on Pu)", "starting_structure": "a guess, made by putting other elements into another crystal's structure, with its cell estimated from like compounds, by learned potentials and a fit to DFT's volumes"}, "ground_state": {"method": "r²SCAN+U", "program": "dft", "energy_above_hull_meV_per_atom": 35, "magnetic_order": "ferromagnetic", "kind_of_order_is_decided_in_this_method": false}, "notes_on_the_results": {"notes": ["The remaining notes are on the crystal's structure and ground state.", "The ground state's moments on plutonium are the spins alone, without the orbital moments that spin–orbit coupling brings. The real moments on plutonium, and their order, may be quite different, or they may vanish.", "The magnetic order is undecided, since the lowest states are too close to rank with confidence. The spins lie 7.9 Å or more apart and hardly couple, so they would be paramagnetic at all but the lowest temperatures.", "The electrons with a U may settle in several states, and this is the lowest that a search found in this cell."]}, "run_times": {"this_property": ["r²SCAN+U single point with density of states, 2 runs (15 atoms, 5×5×5 k-mesh, 10×10×10 k-mesh for the density of states, spin-polarised): 46 s to 2.0 min each on 16 vCPUs.", "Of these, the runs added for the analysis of the shells (methods run: r²SCAN+U) used 32 vCPU-minutes.", "Of these, the runs added for the analysis of the band edges (methods run: r²SCAN+U) used 12 vCPU-minutes.", "A calculation may also rest on runs that weren't added for it."]}}